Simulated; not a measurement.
{"formula": "MoPd3Pt12", "space_group": "P4/mmm", "property": "electric field gradients and quadrupole couplings", "method": {"name": "r²SCAN", "program": "our DFT code", "known_error": "These runs use our DFT code's usual PAW data, as the ground state did."}, "notes": ["The gradients are for atoms at rest. Vzz is the tensor's principal value of largest size. A coupling is the size of eQVzz/h, for the isotope's tabulated quadrupole moment Q (Stone, IAEA, INDC(NDS)-0833, 2021). A site's number counts its element's sites in the structure's order.", "Spin–orbit coupling is left out, which can move the gradients at and beside Pt. In our tests it moved some heavy elements' by next to nothing, and Bi's in Bi₂Se₃ by over half.", "The gradients are those of the magnetic state, whose order, uneven filling of the orbitals or slight distortion can give a site a gradient or an asymmetry that the structure's symmetry forbids. Where it makes a site's atoms differ, the largest is given. An NQR line leaves out the hyperfine field of that order, which would split it."], "caution": "Some of these results are doubtful; see the notes after them.", "values": {"sites": {"Mo": {"Vzz_1e21_V_per_m2": 0.41, "asymmetry": 0.0, "isotope": "95Mo", "quadrupole_coupling_size_MHz": 0.219, "highest_NQR_line_MHz": 0.066}, "Pd1": {"Vzz_1e21_V_per_m2": null}, "Pd2": {"Vzz_1e21_V_per_m2": -1.12, "asymmetry": 0.0, "isotope": "105Pd", "quadrupole_coupling_size_MHz": 17.8, "highest_NQR_line_MHz": 5.35}, "Pt1": {"Vzz_1e21_V_per_m2": -5.5, "asymmetry": 0.0, "Vzz_axis": "along c"}, "Pt2": {"Vzz_1e21_V_per_m2": 3.3, "asymmetry": 0.0, "Vzz_axis": "along c"}, "Pt3": {"Vzz_1e21_V_per_m2": 2.1, "asymmetry": 0.0, "Vzz_axis": "along c"}, "Pt4": {"Vzz_1e21_V_per_m2": -2.74, "asymmetry": 0.28, "Vzz_axis": "at right angles to c"}, "Pt5": {"Vzz_1e21_V_per_m2": 2.09, "asymmetry": 0.39, "Vzz_axis": "at right angles to c"}}}, "structure": {"cell": {"a": 3.926, "c": 15.742}, "sites": [["Mo", "1a", 0, 0, 0], ["Pd", "1b", 0, 0, 0.5], ["Pd", "2g", 0, 0, 0.2498], ["Pt", "1c", 0.5, 0.5, 0], ["Pt", "1d", 0.5, 0.5, 0.5], ["Pt", "2h", 0.5, 0.5, 0.2492], ["Pt", "4i", 0, 0.5, 0.1213], ["Pt", "4i", 0, 0.5, 0.3753]], "relaxed_in": "r²SCAN", "starting_structure": "a calculated one from the Alexandria database"}, "ground_state": {"method": "r²SCAN", "program": "our DFT code", "energy_above_hull_meV_per_atom": 17, "magnetic_order": "ferrimagnetic", "kind_of_order_is_decided_in_this_method": false}, "notes_on_the_results": {"notes": ["In 10²¹ V/m², Vzz comes out as +0.03 (asymmetry 0.00) at Pd1. That isn't given as a value, since it changes much with the k-points.", "At Pt4, a coarser mesh of k-points changes the gradient by 10%.", "By Löwdin's projections in our DFT code, Pt1's d orbitals hold 8.88 electrons, and dxy + dx²−y² − (dxz + dyz)/2 − dz² is −0.05, with z along the axis of Vzz; Pt2's d orbitals hold 8.94 electrons, and dxy + dx²−y² − (dxz + dyz)/2 − dz² is +0.08, with z along the axis of Vzz; Pt4's d orbitals hold 8.91 electrons, and dxy + dx²−y² − (dxz + dyz)/2 − dz² is 0.00, with z along the axis of Vzz. These counts move charge from anions to cations, so they compare only between sites with like neighbours, and to about 0.03 electron. A positive imbalance makes Vzz more positive, but uneven p orbitals, which aren't counted, often outweigh it.", "The gradient at Pd2, Pt1, Pt2, Pt3, Pt4 and Pt5 is what is left of large parts that cancel. In our repeats of gradients over 0.3 × 10²¹ V/m² that passed our other checks, our DFT code's and VASP's sizes differed by over a quarter at 3 of 36 sites of Pd.", "At Mo and Pd2, a coarser mesh of k-points may change the gradient by up to a quarter, or by 0.04 × 10²¹ V/m² where it is small.", "We haven't compared a gradient at Pt1, Pt2, Pt3, Pt4 and Pt5 with measurement, so the known error doesn't cover it.", "The remaining notes are on the crystal's structure and ground state.", "The magnetic order is undecided, since the lowest states are too close to rank with confidence. DFT often gives a metal weak moments that the real one lacks, so this one's may not be real.", "The moments vanish in a run with spin–orbit coupling, so the magnetic order that is given may exist only without it."]}, "run_times": {"this_property": ["Our DFT code, r²SCAN single point with electric field gradients (16 atoms, 768 k-points, spin-polarised): 2.7 min on 16 vCPUs (Intel Xeon).", "Our DFT code, r²SCAN single point with electric field gradients on a coarser k-mesh as a check (16 atoms, 392 k-points, spin-polarised): 3.6 min on 4 vCPUs (Intel Xeon).", "Our DFT code, r²SCAN single point (16 atoms, 1,152 k-points, spin-polarised): 3.1 min on 16 vCPUs (Intel Xeon).", "Together these used 1.8 vCPU-hours."]}}